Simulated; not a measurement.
{"material": "amorphous Sn₅₅Ga₂₅Si₂₀ oxide", "nominal_atomic_percent": {"Ga": 8.7, "O": 65.22, "Si": 6.96, "Sn": 19.13}, "how_its_cells_were_made": "The learned potential PET-MAD-S 1.6 cooled 6 melts of about 100 atoms (starting temperature 3200 to 3800 K) at 71 to 83 K/ps, with its pressure corrected to DFT's, to 45% of their starting temperature, and then to 300 K in a few ps. VASP, in r²SCAN+rVV10 without spin, then relaxed each glass's atoms and volume at 0 K. Springs kept the hot anions from pairing. So fast a quench leaves more disorder than a real glass has, and the composition may really crystallise or unmix.", "cell": "Number 4 of 6. One cell's values scatter about the glass's.", "atoms_in_the_cell": {"Ga": 8, "O": 64, "Si": 7, "Sn": 19}, "structure": {"method": "A learned potential's quench, last relaxed in r²SCAN+rVV10 by our DFT code.", "cubic_cell_side_angstrom": 10.709, "positions_angstrom": {"Ga": [[1.27, 8.54, 1.5], [8.36, 1.83, 2.43], [1.81, 6.95, 9.18], [1.52, 9.99, 7.78], [7.62, 5.1, 3.12], [5.94, 4.68, 8.63], [1.86, 4.98, 3.42], [4.87, 7.34, 7.33]], "O": [[5.57, 0.72, 7.64], [2.92, 2.64, 9.19], [1.57, 6.62, 4.04], [7.12, 10.28, 10.32], [2.5, 9.17, 6.24], [8.65, 3.51, 3.29], [0.95, 0.83, 8.85], [7.84, 7.57, 10.25], [4.22, 0.18, 0.21], [10.64, 7.94, 5.48], [0.49, 2.07, 5.94], [7.31, 4.1, 7.47], [0.2, 6.2, 9.77], [8.46, 1.5, 8.82], [2.72, 3.82, 5.78], [10.53, 10.35, 6.86], [5.14, 8.45, 0.9], [9.49, 1.04, 4.11], [6.3, 6.3, 7.52], [8.23, 9.33, 8.26], [1.45, 5.07, 1.6], [1.56, 0.69, 3.55], [5.61, 0.06, 4.87], [3.1, 9.02, 2.47], [9.52, 4.65, 6.12], [3.03, 1.13, 6.31], [6.2, 5.49, 10.23], [9.07, 6.67, 7.63], [7.96, 8.02, 5.81], [0.26, 3.38, 0.06], [2.2, 1.97, 1.06], [5.37, 7.99, 3.53], [4.48, 4.32, 7.5], [8.14, 9.13, 3.34], [8.76, 6.19, 4.06], [9.69, 0.0, 10.44], [2.3, 7.98, 0.01], [3.81, 6.46, 5.94], [7.98, 1.88, 0.66], [3.74, 4.5, 3.55], [5.89, 2.71, 9.21], [3.39, 10.3, 8.5], [6.48, 5.27, 4.86], [0.11, 9.48, 3.02], [3.49, 7.55, 8.52], [0.42, 3.41, 8.11], [1.48, 10.29, 0.9], [5.73, 8.64, 8.93], [4.09, 3.96, 0.98], [8.4, 5.67, 1.33], [10.61, 7.27, 1.81], [0.9, 3.46, 3.85], [3.91, 6.46, 2.0], [8.78, 4.96, 9.74], [6.66, 1.51, 3.02], [3.97, 1.5, 3.42], [0.78, 8.33, 8.19], [6.1, 4.84, 2.29], [2.58, 5.17, 9.49], [10.25, 1.3, 1.93], [5.49, 2.67, 5.26], [1.34, 5.85, 7.29], [8.6, 1.94, 6.33], [5.37, 8.74, 6.24]], "Si": [[7.69, 5.97, 10.5], [7.25, 8.88, 9.45], [10.67, 0.38, 3.2], [4.54, 4.97, 2.13], [5.51, 1.54, 4.09], [8.27, 0.73, 10.31], [4.42, 7.98, 2.25]], "Sn": [[0.49, 1.22, 0.14], [9.76, 3.03, 4.91], [10.34, 5.35, 0.75], [4.04, 8.87, 10.02], [10.2, 1.49, 7.61], [9.7, 7.88, 3.62], [2.45, 4.08, 7.78], [1.88, 7.27, 5.87], [7.83, 5.93, 6.18], [9.62, 8.56, 7.14], [2.31, 3.8, 0.21], [2.18, 2.11, 4.84], [4.25, 10.33, 6.48], [4.42, 1.35, 9.28], [10.13, 5.12, 8.17], [4.66, 4.61, 5.46], [3.05, 0.37, 1.94], [6.66, 8.97, 4.62], [6.99, 2.17, 7.51]]}}, "density": {"method": "The volume that VASP's r²SCAN+rVV10 gave after the learned potential's quench.", "known_error": "It was 4% from the measured density (root mean square) in 45 oxide glasses and dense films.", "g_per_cm3": 5.45}, "thermal_conductivity": {"method": "Calculated by the harmonic theory of Allen and Feldman, in r²SCAN+rVV10 without spin, by our plane-wave PAW DFT code. That relaxed the cell's atoms again at its volume, to 0.003 eV/Å, and found its force constants by perturbation theory, at 500 eV and Γ. They were interpolated to 4×4×4 wavevectors, with the long-ranged forces of the Born charges. A mode's diffusivity sums its couplings to the others by the heat flux, and we gave that sum's delta function a Gaussian's standard deviation of 1.2 meV, which is four spacings of the lower half of the modes. The modes have Bose–Einstein statistics, and the structure is frozen at every temperature. Anharmonicity, the long free paths of sound waves, any electrons' heat and a film's interfaces are left out.", "known_error": "It usually reads low, and it failed its check on films. For about 55 bulk oxide glasses at room temperature, it gave a median 0.8 of the measured value, and 0.65 to 1.1 for eight in ten. About a quarter of those were measured as diffusivities, which we multiplied by our own heat capacities. For 19 oxide and nitride films the median was 0.8 too, but that range was 0.5 to 1.6, and it predicted the changes between one laboratory's films no better than assuming none. In–Zn and In–Ga–Zn oxides read 0.45 to 0.75, and no oxide of Hf or Zr could be checked. Other temperatures are nearly unchecked, and the cold values can be much lower still, as Si₃N₄'s was at 100 K.", "at_300_k_w_per_m_k": 0.74, "along_x_y_and_z_at_300_k_w_per_m_k": [0.769, 0.744, 0.708], "by_temperature_w_per_m_k": {"100 K": 0.406, "150 K": 0.543, "200 K": 0.634, "250 K": 0.697, "300 K": 0.74, "400 K": 0.795, "500 K": 0.825, "600 K": 0.844}}, "dielectric_response": {"method": "Perturbation theory in r²SCAN+rVV10 by our DFT code, on a shifted 2×2×2 mesh, with the ions' part from the harmonic modes at Γ. One soft mode can dominate that part in a cell.", "known_error": "These weren't themselves checked against measurements. In 356 oxide cells both constants were a median 2% above those of a method in VASP, whose static constant erred by about 25% against measured oxides. That one was 1.6 to 1.8 times too high for five of nine films with much La or Zr, and only 0.4 to 0.6 of the four highest measured constants, those of Nb₂O₅, SrTa₂O₆, LaLuO₃ and a bismuth borate.", "electronic_dielectric_constant": 3.69, "static_dielectric_constant": 11.2, "mean_born_charges_e": {"Ga": 3.1, "O": -1.96, "Si": 3.43, "Sn": 4.02}}, "run_times": ["r²SCAN+rVV10 relaxation, perturbation theory with a field and Allen–Feldman sums in our DFT code (98 atoms): 576 s on 16 vCPUs (AMD EPYC)."]}